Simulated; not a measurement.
{"formula": "Sc3Mg4Al", "space_group": "Immm", "property": "surface energy and work function", "of": {"face": "(0 0 1)", "terminations": ["Mg, with Sc at 0.30 Å beneath it as cut", "Mg, with Mg at 0.10 Å beneath it as cut"]}, "method": {"name": "r²SCAN on a slab", "program": "dft", "known_error": "In our r²SCAN tests, work functions were 0.2 eV too low on average and up to 0.7 (37 faces of 16 crystals), and five elements' mean surface energies within 21% of measurement; compounds' are untested."}, "notes": ["The surface stress is rough: in our test on one face of a metal, it went from 0.8 to 1.9 N/m with the mesh and the thickness.", "The cut breaks 22.8 Mg–Mg (3.03 to 3.44 Å) and 11.4 Sc–Mg (3.19 Å) bonds per nm², for the two new faces together.", "The slab's two sides differ, so its energy and stress are their means, and any pair of numbers is in the order of the terminations.", "The slab is bare and stoichiometric. A learned potential (PET-OMat) chose its cut and starting positions, from which r²SCAN relaxed it, with its middle held. A reconstruction may have been missed, and no other thickness was tried."], "values": {"mean_surface_energy_J_per_m2": 0.92, "work_function_eV": [3.94, 3.83], "mean_tensile_surface_stress_averaged_over_directions_N_per_m": 0.4, "outer_atoms_move_out_from_slab_middle_A": [{"Mg": 0.11}, {"Mg": -0.12}]}, "structure": {"cell": {"a": 3.511, "b": 4.993, "c": 20.055}, "sites": [["Sc", "2a", 0, 0, 0], ["Sc", "4j", 0.5, 0, 0.3854], ["Mg", "4i", 0, 0, 0.2524], ["Mg", "4j", 0.5, 0, 0.1295], ["Al", "2c", 0.5, 0.5, 0]], "relaxed_in": "r²SCAN", "starting_structure": "a calculated one from the Alexandria database", "slab": {"atoms": 16, "thickness_A": 20.1, "surface_cell": {"a": 3.51, "b": 4.99, "gamma": 90.0}}}, "ground_state": {"method": "r²SCAN", "program": "dft", "energy_above_hull_meV_per_atom": 29, "magnetic_order": "none"}, "run_times": {"this_property": ["The learned potential PET-OMat, first guess at the structure, which DFT may not use (8 atoms): 10 s on 4 vCPUs (AMD EPYC).", "The learned potential PET-OMat, screening and relaxations of candidate slabs, 3 runs (at most 112 atoms): from 32 s (1 face) to 3.6 min (14 faces) on 16 vCPUs, summing to 4.8 min.", "r²SCAN relaxation in a fixed cell, 2 runs (cell with vacuum): 61 s (16 atoms, 88 k-points, 3 steps) and 2.8 min (24 atoms, 44 k-points, 4 steps) on 4 vCPUs.", "r²SCAN relaxation in a fixed cell, 4 runs (cell with vacuum): from 1.8 min (48 atoms, 22 k-points, 5 steps) to 3.5 min (48 atoms, 22 k-points, 4 steps) on 16 vCPUs (Intel Xeon), summing to 11 min.", "r²SCAN single point, 4 runs: from 95 s (8 atoms, 1,344 k-points) to 3.6 min (24 atoms, 96 k-points, cell with vacuum) on 4 vCPUs, summing to 8.7 min.", "r²SCAN single point, 7 runs: from 33 s (8 atoms, 1,360 k-points) to 2.1 min (48 atoms, 48 k-points, cell with vacuum) on 16 vCPUs, summing to 7.7 min.", "Together these used 7.2 vCPU-hours.", "These runs were for 6 cuts of its faces together."]}}